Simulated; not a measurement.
{"formula": "RbTlV2Cl8", "space_group": "R-3", "property": "refractive index and optical absorption", "method": {"name": "r²SCAN+U+rVV10 by independent particles, moved to HSE06's gap, without excitons, local fields, phonons or spin–orbit coupling", "program": "dft", "known_error": "We have no test on magnets, and in our tests on 54 other crystals with direct gaps over 1.2 eV, it missed the refractive index measured below the gap by 3% on average."}, "notes": ["In a magnet one shift for all transitions is crude, and those within an ion's own shell, which colour many such crystals, are missing. If p, d or f levels of Tl form a band edge, spin–orbit coupling mixes them, which can brighten a weak or forbidden transition, though not one that parity forbids.", "The onsets share the error of HSE06's gap. In our tests on 44 magnetic insulators of 3d metals, HSE06 missed the measured gap, mostly an edge of absorption, by 0.7 eV on average, and was usually too wide.", "Coordinates of k are in the reciprocal axes of the conventional cell.", "The remaining notes are on the crystal's structure and ground state.", "In our tests on five chlorides and bromides, the gap in r²SCAN with a U was up to 1.5 eV too narrow.", "r²SCAN+U+rVV10 can choose the wrong magnetic order, or give one to a crystal that really has none."], "caution": "The crystal's structure or ground state is in some doubt; see the notes after the results.", "structure": {"cell": {"a": 6.782, "c": 26.774}, "sites": [["Rb", "3a", 0, 0, 0], ["Tl", "3b", 0, 0, 0.5], ["V", "6c", 0, 0, 0.2582], ["Cl", "6c", 0, 0, 0.3415], ["Cl", "18f", -0.0075, 0.398, 0.4359]], "relaxed_in": "r²SCAN+U+rVV10 (U = 1 eV on V)", "starting_structure": "a calculated one from the Alexandria database"}, "values": {"refractive_index_at_long_wavelengths": 1.77, "electronic_permittivity": 3.14, "refractive_index_at_589_nm": 1.82, "refractive_index_at_589_nm_by_polarisation": {"across c": 1.82, "along c": 1.81}, "birefringence_at_long_wavelengths": 0.009, "birefringence_at_589_nm": 0.011, "abbe_number": 21, "onset_of_direct_absorption_at_1_per_μm_eV": 3.42, "onset_above_band_gap_eV": 0.03, "onset_of_direct_absorption_at_10_per_μm_eV": 3.55, "direct_absorption_at_589_nm_per_μm": 0, "efficiency_of_an_ideal_solar_cell_0.5_μm_thick_by_direct_absorption_percent": 1.6}, "ground_state": {"method": "r²SCAN+U+rVV10", "program": "dft", "energy_above_hull_meV_per_atom": 100, "magnetic_order": "ferromagnetic", "kind_of_order_is_decided_in_this_method": false}, "notes_on_the_results": {"notes": ["Every transition is moved up by 1.22 eV, which makes the least direct gap 3.42 eV, as in HSE06. The band gap in HSE06 is 3.39 eV, and without phonons nothing is absorbed between the two.", "The transition across r²SCAN+U+rVV10's least direct gap, at a point near k = (0.68, −0.35, 0.35), is weak: its Kane energy 2|p|²/m is 0.09 eV, as a mean over polarisations (0.13 across c and 0.00 along c). The first transition at that point whose mean Kane energy is 1 eV or more lies 2.38 eV higher.", "The polarisations' onsets lie close together: their spread, from where one reaches 1 per μm to where all do, is 0.02 eV.", "Up to 10 eV, the mean ε₂, smoothed by 0.1 eV, has peaks of 1.2 at 3.7 eV, 0.55 at 5.1 eV, 1.8 at 5.8 eV and 5.0 at 7.7 eV.", "The remaining notes are on the crystal's structure and ground state.", "The magnetic order is undecided, since the lowest states are too close to rank with confidence.", "The gap depends on the order: in r²SCAN+U+rVV10 and on the same k-points, another state, with opposed spins and no net moment, has a gap that is 0.14 eV wider."]}, "run_times": {"this_property": ["HSE06 single point with band energies (12 atoms, 25 k-points, bands at 5 k-points, spin-polarised): 46 s on 16 vCPUs (Intel Xeon).", "r²SCAN+U+rVV10 single point with independent-particle optics (12 atoms, 128 k-points, 127 bands, k·p interpolation between the k-points, spin-polarised): 38 s on 16 vCPUs (Intel Xeon).", "r²SCAN+U+rVV10 single point with independent-particle optics (12 atoms, 128 k-points, 1 k-point for the optics, 33 empty bands, spin-polarised): 29 s on 16 vCPUs (Intel Xeon).", "Together these used 30 vCPU-minutes."]}}